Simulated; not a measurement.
{"formula": "Ba19In9N9", "space_group": "C2/m", "property": "surface energy and work function", "of": {"face": "(0 0 1)", "terminations": ["2 Ba, with BaIn at 0.41 Å beneath it as cut", "BaN2, with In at 0.16 Å beneath it as cut"]}, "method": {"name": "r²SCAN+rVV10 on a slab", "program": "dft", "known_error": "In our r²SCAN tests, work functions were 0.2 eV too low on average and up to 0.7 (37 faces of 16 crystals), and five elements' mean surface energies within 21% of measurement; compounds' are untested."}, "notes": ["The surface stress is rough: in our test on one face of a metal, it went from 0.8 to 1.9 N/m with the mesh and the thickness.", "The cut breaks 7.9 Ba–N (2.45 to 3.03 Å), 4.4 Ba–In (3.69 to 3.99 Å) and 0.9 In–In (2.95 Å) bonds per nm², for the two new faces together.", "The slab's two sides differ, so its energy and stress are their means, and any pair of numbers is in the order of the terminations.", "The slab is bare and stoichiometric. A learned potential (PET-OMat) chose its cut and starting positions, from which r²SCAN+rVV10 relaxed it, with its middle held. A reconstruction may have been missed, and no other thickness was tried."], "caution": "Some of these results are doubtful; see the notes after them.", "structure": {"cell": {"a": 57.218, "b": 7.945, "c": 10.031, "beta": 97.13}, "sites": [["Ba", "4g", 0, 0.2301, 0], ["Ba", "4i", 0.0245, 0, 0.3697], ["Ba", "4i", 0.0595, 0, 0.8624], ["Ba", "4i", 0.1151, 0, 0.3198], ["Ba", "4i", 0.1419, 0, 0.6861], ["Ba", "4i", 0.1724, 0, 0.198], ["Ba", "4i", 0.212, 0, 0.6329], ["Ba", "4i", 0.2484, 0, -0.0002], ["Ba", "4i", 0.2865, 0, 0.3559], ["Ba", "8j", 0.0641, 0.2264, 0.1814], ["Ba", "8j", 0.082, 0.2417, 0.5723], ["Ba", "8j", 0.1184, 0.2251, 0.9542], ["Ba", "8j", 0.1909, 0.2386, 0.938], ["Ba", "8j", 0.232, 0.246, 0.32], ["In", "4i", 0.3332, 0, 0.7881], ["In", "4i", 0.3617, 0, 0.3568], ["In", "4i", 0.3815, 0, 0.6734], ["In", "4i", 0.4448, 0, 0.1418], ["In", "4i", 0.4766, 0, 0.6056], ["In", "8j", 0.0227, 0.3112, 0.66], ["In", "8j", 0.1627, 0.3008, 0.4559], ["N", "4i", 0.0294, 0, 0.104], ["N", "4i", 0.0724, 0, 0.3897], ["N", "4i", 0.0932, 0, 0.0813], ["N", "4i", 0.0983, 0, 0.7339], ["N", "4i", 0.1538, 0, 0.939], ["N", "4i", 0.2104, 0, 0.1083], ["N", "4i", 0.2465, 0, 0.4856], ["N", "8j", 0.2275, 0.245, 0.8045]], "relaxed_in": "r²SCAN+rVV10", "starting_structure": "a measured one from the Crystallography Open Database", "slab": {"atoms": 148, "thickness_A": 19.9, "surface_cell": {"a": 7.94, "b": 28.88, "gamma": 82.1}}}, "values": {"mean_surface_energy_J_per_m2": 0.7, "work_function_eV": [2.29, 2.34], "mean_tensile_surface_stress_averaged_over_directions_N_per_m": -0.2, "outer_atoms_move_out_from_slab_middle_A": [{"Ba": -0.09}, {"Ba": -0.68, "N": -1.48}]}, "ground_state": {"method": "r²SCAN+rVV10", "program": "dft", "energy_above_hull_meV_per_atom": 8, "magnetic_order": "none"}, "notes_on_the_results": {"notes": ["Relaxing forms new Ba–N bonds of 2.36 Å in place of severed ones.", "It moves N atoms by up to 1.7 Å, so the values are of a face that has rearranged, and may no longer end as it was cut.", "Another cut of this face, which the learned potential puts about as low or lower, wasn't calculated to the end or failed a check.", "The remaining notes are on the crystal's structure and ground state.", "Learned potentials relaxed some other structures of this formula and put them higher, and DFT didn't calculate them, so one may still be lower."]}, "run_times": {"this_property": ["The learned potential PET-OMat, first guess at the structure, which DFT may not use (74 atoms): 12 s on 4 vCPUs (AMD EPYC).", "The learned potential PET-OMat, screening and relaxations of candidate slabs, 5 runs: from 10 s (at most 112 atoms) to 13 min (at most 200 atoms, 11 faces) on 16 vCPUs (AMD EPYC), summing to 28 min.", "r²SCAN+rVV10 relaxation in a fixed cell, 5 runs (cell with vacuum): from 5.2 min (148 atoms, 6 k-points, 8 steps) to 24 min (148 atoms, 10 k-points, 9 steps) on 16 vCPUs, summing to 50 min.", "r²SCAN+rVV10 relaxation in a fixed cell (148 atoms, 10 k-points, cell with vacuum, 16 steps): 32 min on 32 vCPUs (Intel Xeon).", "r²SCAN+rVV10 single point, 6 runs: from 2.1 min (74 atoms, 42 k-points, cell with vacuum) to 11 min (148 atoms, 14 k-points, cell with vacuum) on 16 vCPUs, summing to 46 min.", "r²SCAN+rVV10 single point, 2 runs (74 atoms): 11 s (110 k-points) and 11 s (126 k-points) on one H100 GPU.", "r²SCAN+rVV10 single point (148 atoms, 14 k-points, cell with vacuum): 8.6 min on 32 vCPUs (Intel Xeon).", "Together these used 55 vCPU-hours and 22 s of an H100.", "These runs were for 6 cuts of its faces together."]}}